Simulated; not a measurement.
{"formula": "Cs2CdP2O7", "space_group": "Pnma", "property": "effective masses", "method": {"name": "r²SCAN without spin–orbit coupling or phonons, as the bare bands' conductivity masses, averaged over each edge's carriers at 300 K", "program": "The DFT code and BoltzTraP2 26.3.1", "known_error": "We have no test on bands as narrow as its holes', whose masses depend strongly on the functional, and whose real carriers often hop as small polarons, while in our tests the electrons' masses of 12 semiconductors were 8% off HSE06's."}, "notes": ["A carrier's mass is the harmonic mean over directions.", "The distance to the next band is the least at one k-point, among the states within 0.1 eV of the edge.", "The remaining notes are on the crystal's structure and ground state.", "The gap in r²SCAN is typically 20 to 30% too narrow, by our tests."], "values": {"electron_mass_mₑ": 0.54, "electron_masses_by_direction_mₑ": {"along b": 0.46, "along c": 0.49, "along a": 0.74}, "electron_density_of_states_mass_mₑ": 0.54, "effective_density_of_conduction_states_at_300_K_per_cm3": 9.9e+18, "conduction_bottom_at": "Γ", "distance_to_the_next_conduction_band_eV": 0.17, "hole_mass_mₑ": 6.6, "hole_masses_by_direction_mₑ": {"along b": 2.4, "along c": 43, "along a": 49}, "hole_density_of_states_mass_mₑ": 8.2, "effective_density_of_valence_states_at_300_K_per_cm3": 5.9e+20, "valence_top_at": "Γ", "distance_to_the_next_valence_band_eV": 0.0}, "structure": {"cell": {"a": 16.369, "b": 5.532, "c": 10.029}, "sites": [["Cs", "4c", 0.0777, 0.25, 0.1468], ["Cs", "4c", 0.3926, 0.25, 0.0331], ["Cd", "4c", 0.3094, 0.25, 0.3911], ["P", "4c", 0.0893, 0.25, 0.7659], ["P", "4c", 0.2679, 0.25, 0.7331], ["O", "4c", 0.024, 0.25, 0.6604], ["O", "4c", 0.1748, 0.25, 0.6775], ["O", "4c", 0.3204, 0.25, 0.6082], ["O", "8d", 0.0916, 0.021, 0.8502], ["O", "8d", 0.2196, 0.5219, 0.3157]], "relaxed_in": "r²SCAN", "starting_structure": "a calculated one from the Materials Project"}, "ground_state": {"method": "r²SCAN", "program": "dft", "energy_above_hull_meV_per_atom": 0, "magnetic_order": "none"}, "run_times": {"this_property": ["r²SCAN single point with band energies, 6 runs (48 atoms, 12 k-points): from 19 s (bands at 18 k-points) to 2.0 min (bands at 320 k-points) on 16 vCPUs (AMD EPYC), summing to 6.7 min.", "BoltzTraP2, band interpolation and Boltzmann transport (48 atoms, 10 bands, 224 irreducible k-points): 6 s on 4 vCPUs (AMD EPYC).", "Together these used 1.8 vCPU-hours."]}}